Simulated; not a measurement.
{"formula": "Na6Hf2O7", "space_group": "P-1", "property": "spin–orbit splittings at the band edges", "method": {"name": "r²SCAN with spin–orbit coupling", "program": "dft", "known_error": "In our tests on 11 semiconductors with no atom heavier than tellurium, r²SCAN's split-off energies were typically 5% under the measured ones (in Carrier and Wei, arXiv:cond-mat/0403409), while its gaps are usually too narrow, and its spin splittings have had only one test against measurement (Sakano et al., arXiv:1205.3005)."}, "notes": ["The bands, and so the gap, were made self-consistent with spin–orbit coupling, with no atom moved.", "The crystal has an inversion, which with time reversal keeps every level twofold, so no band's spins are split.", "Coordinates of k are in the reciprocal axes of the conventional cell.", "The remaining notes are on the crystal's structure and ground state.", "The gap in r²SCAN is typically 20 to 30% too narrow, by our tests."], "structure": {"cell": {"a": 5.571, "b": 5.673, "c": 6.534, "alpha": 87.37, "beta": 73.78, "gamma": 77.11}, "sites": [["Na", "2i", 0.2493, 0.5881, 0.4376], ["Na", "2i", 0.2779, 0.1184, 0.1754], ["Na", "2i", 0.2998, 0.1521, 0.685], ["Hf", "2i", 0.2417, 0.6446, 0.9312], ["O", "1a", 0, 0, 0], ["O", "2i", 0.004, 0.5045, 0.7887], ["O", "2i", 0.4432, 0.7559, 0.6545], ["O", "2i", 0.4813, 0.7022, 0.1111]], "relaxed_in": "r²SCAN", "starting_structure": "a calculated one from the Open Quantum Materials Database"}, "values": {"r²SCAN_gap_without_the_coupling_eV": 3.45, "r²SCAN_gap_with_the_coupling_eV": 3.45, "valence_top_at": "near k = (0, 0.44, −0.39)", "conduction_bottom_at": "Γ", "valence_spin_splitting_meV": 0, "valence_spin_splitting_coefficient_α_eV_Å": 0, "conduction_spin_splitting_meV": 0, "conduction_spin_splitting_coefficient_α_eV_Å": 0}, "ground_state": {"method": "r²SCAN", "program": "dft", "energy_above_hull_meV_per_atom": 12, "magnetic_order": "none"}, "notes_on_the_results": {"notes": ["Without the coupling, neither edge is a threefold level that lies clear of the other bands, so no split-off energy is given."]}, "run_times": {"this_property": ["r²SCAN+SOC single point with band energies (15 atoms, 48 k-points, with a search for the band edges over many further k-points): 13 s on 16 vCPUs (AMD EPYC)."]}}